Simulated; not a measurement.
{"formula": "Ba2Gd2O5", "space_group": "P4mm", "property": "effective masses", "method": {"name": "r²SCAN without spin–orbit coupling or phonons, as the bare bands' conductivity masses, averaged over each edge's carriers at 300 K", "program": "The DFT code and BoltzTraP2 26.3.1", "known_error": "We have no test on magnets, whose masses depend strongly on the functional."}, "notes": ["A carrier's mass is the harmonic mean over directions.", "The distance to the next band is the least at one k-point, among the states within 0.1 eV of the edge.", "Spin–orbit coupling on its heavy atoms can change the masses markedly.", "The moments are held in their order, which a real crystal may have lost at 300 K. Another order, even of nearly the same energy, can halve or double a heavy mass.", "Values are capped at 50 mₑ. A heavier mass is only rough, and the interpolation's noise can make it far too light.", "The remaining notes are on the crystal's structure and ground state.", "The gap in r²SCAN is typically 20 to 30% too narrow, by our tests.", "r²SCAN can choose the wrong magnetic order, or give one to a crystal that really has none."], "caution": "The crystal's structure or ground state is in some doubt; see the notes after the results.", "structure": {"cell": {"a": 4.452, "c": 8.591}, "sites": [["Ba", "1a", 0, 0, 0], ["Ba", "1a", 0, 0, 0.4594], ["Gd", "1b", 0.5, 0.5, 0.1974], ["Gd", "1b", 0.5, 0.5, 0.6958], ["O", "1b", 0.5, 0.5, 0.9467], ["O", "2c", 0.5, 0, 0.2131], ["O", "2c", 0.5, 0, 0.6284]], "relaxed_in": "r²SCAN", "starting_structure": "a calculated one from the Alexandria database"}, "values": {"electron_mass_mₑ": 0.77, "electron_masses_by_direction_mₑ": {"in the ab plane": 0.99, "along c": 0.54}, "electron_density_of_states_mass_mₑ": 0.79, "effective_density_of_conduction_states_at_300_K_per_cm3": 1.7e+19, "distance_to_the_next_conduction_band_of_its_spin_eV": 0.26, "hole_mass_mₑ": 1.0, "hole_masses_by_direction_mₑ": {"in the ab plane": 0.68, "along c": "over 50"}, "hole_density_of_states_mass_mₑ": 6.8, "effective_density_of_valence_states_at_300_K_per_cm3": 4.4e+20, "distance_to_the_next_valence_band_of_its_spin_eV": 0.0}, "ground_state": {"method": "r²SCAN", "program": "dft", "energy_above_hull_meV_per_atom": 105, "magnetic_order": "antiferromagnetic"}, "notes_on_the_results": {"notes": ["Holes: 0.68 mₑ in the ab plane and over 120 along c, with a harmonic mean of 1.01. Their density-of-states mass, with all bands and valleys, is 6.75 mₑ. Two bands of one spin meet at the edge.", "The magnetic cell is twice as large as the crystal's primitive cell. That folds the bands, so the next band can be the same one, brought from another wavevector.", "The remaining notes are on the crystal's structure and ground state.", "Another structure of this formula, one built by analogy in space group Pbam, lies 55 meV per atom below the crystal."]}, "run_times": {"this_property": ["r²SCAN single point with band energies, 6 runs (18 atoms, 108 k-points, spin-polarised): from 20 s (bands at 24 k-points) to 2.3 min (bands at 320 k-points) on 16 vCPUs, summing to 7.8 min.", "r²SCAN single point with band energies (18 atoms, 108 k-points, bands at 1 k-point, spin-polarised): 36 s on 4 vCPUs (AMD EPYC).", "BoltzTraP2, band interpolation and Boltzmann transport (18 atoms, 14 bands, 631 irreducible k-points): 11 s on 4 vCPUs (AMD EPYC).", "Together these used 2.1 vCPU-hours."]}}